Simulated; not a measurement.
{"formula": "VP4O12", "space_group": "Pbcn", "property": "magnetic ground state among collinear orders", "method": {"name": "r²SCAN+U (U = 1 eV on V)", "program": "dft", "known_error": "On oxides and halides with a U in our tests, it told rightly whether a magnet has a net moment or is an antiferromagnet in 158 of 184, missed measured ordered moments by 0.3 μB on average, and gave an order to 10 of 11 that really have none. Its competing phases and elements may have used any of our builds. Put on one zero, their energies agreed within 0.13 meV per atom in nine of ten, but about one magnetic run in fifty ended in another state."}, "notes": ["The moments are spins alone, and a site's is that within a sphere whose radius is about 0.4 of its atom's shortest bond.", "A U can give moments to a compound with one d electron that really has none, as it does the metal SrVO₃, and VO₂, whose ions really pair."], "caution": "Some of these results are doubtful; see the notes after them.", "values": {"magnetic_order": "ferromagnetic", "kind_of_order_is_decided_in_this_method": false, "net_moment_μB_per_formula_unit": 1.0, "magnetisation_T": 0.05, "site_moments_μB": {"V": 0.81}, "list_of_orders": [{"order": "parallel spins", "energy_meV_per_magnetic_atom": 0}, {"order": "spins opposed in none of the V–V pairs at 5.16 Å, all at 7.05 Å and half at 7.63 Å", "energy_meV_per_magnetic_atom": 0.0}, {"order": "spins opposed in none of the V–V pairs at 5.16 Å, none at 7.05 Å and half at 7.63 Å", "energy_meV_per_magnetic_atom": 0.0}, {"order": "spins opposed in none of the V–V pairs at 5.16 Å, none at 7.05 Å and all at 7.63 Å", "energy_meV_per_magnetic_atom": 0.1}, {"order": "spins opposed in all of the V–V pairs at 5.16 Å, all at 7.05 Å and all at 7.63 Å", "energy_meV_per_magnetic_atom": 0.4}]}, "structure": {"cell": {"a": 13.002, "b": 7.985, "c": 8.977}, "sites": [["V", "4c", 0, 0.1593, 0.25], ["P", "8d", 0.1516, 0.3198, 0.0043], ["P", "8d", 0.1452, 0.047, 0.5202], ["O", "8d", 0.0666, 0.0251, 0.6414], ["O", "8d", 0.073, 0.3033, 0.1304], ["O", "8d", 0.13, 0.4236, 0.8757], ["O", "8d", 0.1134, 0.1569, 0.3929], ["O", "8d", 0.1787, 0.1299, 0.9587], ["O", "8d", 0.2449, 0.1251, 0.5919]], "relaxed_in": "r²SCAN+U (U = 1 eV on V)", "starting_structure": "a calculated one from the Materials Project"}, "ground_state": {"method": "r²SCAN+U", "program": "dft", "energy_above_hull_meV_per_atom": 14}, "notes_on_the_results": {"notes": ["By their coarse meshes of k-points, the list's energies can be several meV off.", "The lowest orders that were compared lie within 1 meV per magnetic atom of each other, so in this method the crystal would order only below about 10 K, if at all, unless other pairs of spins couple more strongly.", "The magnetic order is undecided, since the lowest states are too close to rank with confidence. One of them has opposed spins and no net moment, and the values are for another.", "This is the lowest state found from 12 collinear starts. The list's distances and energies, per V, are from rougher runs with fewer k-points, on the structure relaxed from parallel spins. With the full k-points, and relaxed only where that promised a gain, the best other state of short period (spins opposed in none of the pairs at 5.16 Å, none at 7.05 Å and all at 7.63 Å) lies 0.1 meV per V higher. An order that turns over less often, as with two layers up and two down, or unevenly, as with one spin in four, lies closer to parallel spins, at 0.0 meV per V with the full k-points, but isn't counted as the best other state. In the rougher runs, an opposed order at +0.4 meV per V has a gap in r²SCAN+U that is 0.16 eV wider than parallel spins'. The list leaves out further states, from +0.2 up.", "The electrons with a U may settle in several states, and this is the lowest that a search found in this cell. A run that starts from free atoms' orbitals, with high parallel spins, ends instead in another insulating state. That lies 2 meV per atom above the lowest state that a search of the orbitals finds, with both on a starting guess that a learned potential had relaxed and DFT hadn't."]}}